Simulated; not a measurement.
{"formula": "Mg10ZnIn6", "space_group": "P-31m", "property": "electric field gradients and quadrupole couplings", "method": {"name": "r²SCAN", "program": "dft", "known_error": "In our tests on 74 crystals, 83 quadrupole couplings of various elements lay typically 10% from the measured ones, and within 25% four times in five, though small ones can be far off."}, "notes": ["The gradients are for atoms at rest. Vzz is the tensor's principal value of largest size. A coupling is the size of eQVzz/h, for the isotope's tabulated quadrupole moment Q (Stone, IAEA, INDC(NDS)-0833, 2021). A site's number counts its element's sites in the structure's order.", "Spin–orbit coupling is left out, which can move the gradients at and beside In. In our tests it moved some heavy elements' by next to nothing, and Bi's in Bi₂Se₃ by over half."], "caution": "Some of these results are doubtful; see the notes after them.", "values": {"sites": {"Mg1": {"Vzz_1e21_V_per_m2": -0.34, "asymmetry": 0.0, "isotope": "25Mg", "quadrupole_coupling_size_MHz": 1.61, "highest_NQR_line_MHz": 0.484}, "Mg2": {"Vzz_1e21_V_per_m2": -0.39, "asymmetry": 0.0, "isotope": "25Mg", "quadrupole_coupling_size_MHz": 1.9, "highest_NQR_line_MHz": 0.57}, "Mg3": {"Vzz_1e21_V_per_m2": 0.78, "asymmetry": 0.21, "isotope": "25Mg", "quadrupole_coupling_size_MHz": 3.77, "highest_NQR_line_MHz": 1.12}, "Zn": {"Vzz_1e21_V_per_m2": -1.47, "asymmetry": 0.0, "isotope": "67Zn", "quadrupole_coupling_size_MHz": 4.34, "highest_NQR_line_MHz": 1.3}, "In": {"Vzz_1e21_V_per_m2": 8.01, "asymmetry": 0.9, "Vzz_axis": "towards a neighbouring Mg", "isotope": "115In", "quadrupole_coupling_size_MHz": 150, "highest_NQR_line_MHz": 23.2}}}, "structure": {"cell": {"a": 8.611, "c": 6.022}, "sites": [["Mg", "2c", "1/3", "2/3", 0], ["Mg", "2d", "1/3", "2/3", 0.5], ["Mg", "6k", 0.2611, 0, 0.2732], ["Zn", "1a", 0, 0, 0], ["In", "6k", 0.3873, 0, 0.759]], "relaxed_in": "r²SCAN", "starting_structure": "a calculated one from the Alexandria database"}, "ground_state": {"method": "r²SCAN", "program": "dft", "energy_above_hull_meV_per_atom": 62, "magnetic_order": "none"}, "notes_on_the_results": {"notes": ["By Löwdin's projections, In's p orbital along the axis of Vzz holds 0.96 electrons, and the two across it 1.16 each on average. These counts move charge from anions to cations, so they compare only between sites with like neighbours, and to about 0.03 electron. In our tests an imbalance of under 0.2 electron followed the gradient poorly.", "At Mg1, Mg2, Mg3 and Zn, a coarser mesh of k-points may change the gradient by up to a quarter, or by 0.04 × 10²¹ V/m² where it is small.", "Where the asymmetry is near 1, Vzz's sign and axis say little."]}, "run_times": {"this_property": ["r²SCAN single point with electric field gradients, 2 runs (17 atoms): 8 s (288 k-points) and 14 s (588 k-points) on 16 vCPUs (AMD EPYC).", "r²SCAN single point (17 atoms, 324 k-points): 23 s on 16 vCPUs (Intel Xeon).", "Together these used 12 vCPU-minutes."]}}